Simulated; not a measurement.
{"formula": "ZnIn2CrO6", "space_group": "P1", "property": "relaxed structure and formation energy", "method": {"name": "r²SCAN+U (U = 1 eV on Cr)", "program": "dft", "known_error": "On oxides and halides with a U in our tests, it missed measured formation enthalpies by 0.03 eV per atom and volumes by 1% on average. Its competing phases and elements may have used any of our builds. Put on one zero, their energies agreed within 0.13 meV per atom in nine of ten, but about one magnetic run in fifty ended in another state."}, "notes": ["A learned potential took the relaxation's first steps, and DFT finished it. No distortion of lower symmetry was looked for, except any that an order of spins or orbitals brings, so the crystal may be unstable against one.", "The hull is built from a list of measured and predicted phases of these elements, in the same method. Most of those were relaxed by a learned potential and then loosely by DFT, which in a few left the potential's cell as it was.", "The energies of the metals with a U, and of O₂, F₂ and Cl₂, each have a shift that is fitted to measured formation enthalpies.", "A label such as In1 counts that element's sites, in the structure's order.", "The formation energy is relative to hcp Zn, tetragonal In, Cr's fitted energy and O₂'s fitted energy.", "Our list of phases has no other structure of this formula, so none was compared.", "r²SCAN+U can choose the wrong magnetic order, or give one to a crystal that really has none."], "caution": "Some of these results are doubtful; see the notes after them.", "values": {"formation_energy_eV_per_atom": -1.859, "energy_above_hull_meV_per_atom": 93, "band_gap_eV": 0.84, "gap_is_direct": false, "least_direct_gap_eV": 0.91, "density_g_per_cm3": 6.54, "volume_Å3_per_atom": 11.26, "magnetic_order": "ferromagnetic", "kind_of_order_is_decided_in_this_method": true, "net_moment_μB_per_formula_unit": 2.0, "dimensions_of_bonding": 3, "is_polar": true, "nearest_neighbours_Å": {"Cr–O": 1.81, "Zn–O": 1.97, "In–O": 2.1}, "neighbours": {"Zn": "6 O at 1.97 to 2.53 Å [ZnO₆ octahedron, uneven bonds, angles 76 to 109°]", "In1 and In2": "6 O at 2.10 to 2.29 Å [InO₆ octahedron, angles 71 to 109°]", "Cr": "6 O at 1.81 to 2.03 Å [CrO₆ octahedron, uneven bonds, angles 80 to 101°]", "O1 and O3": "1 Cr at 1.81 to 1.85 Å, 2 In at 2.12 to 2.29 Å and 1 Zn at 2.29 to 2.53 Å", "O2, O4 and O6": "1 Zn at 1.97 to 2.00 Å, 1 Cr at 2.00 to 2.03 Å and 2 In at 2.10 to 2.26 Å", "O5": "1 Cr at 1.98 Å, 2 In at 2.11 and 2.19 Å and 1 Zn at 2.24 Å"}, "shortest_distances_of_other_pairs_Å": {"In–Cr": 2.96, "Zn–In": 3.13, "Zn–Cr": 3.64, "In–In": 3.71}, "lowest_mixture_of_other_formulas": [{"formula": "In2O3", "space_group": "Ia-3", "share_of_atoms": 0.5, "formation_energy_eV_per_atom": -1.94, "structure_is_from": "the Materials Project"}, {"formula": "ZnCr2O4", "space_group": "Fd-3m", "share_of_atoms": 0.233, "formation_energy_eV_per_atom": -2.261, "structure_is_from": "the Materials Project"}, {"formula": "ZnCrO4", "space_group": "Cmcm", "share_of_atoms": 0.2, "formation_energy_eV_per_atom": -1.701, "structure_is_from": "the Materials Project"}, {"formula": "ZnO", "space_group": "P6_3mc", "share_of_atoms": 0.067, "formation_energy_eV_per_atom": -1.71, "structure_is_from": "the Materials Project"}], "energy_above_that_mixture_meV_per_atom": 93}, "structure": {"cell": {"a": 5.222, "b": 5.298, "c": 5.549, "alpha": 117.96, "beta": 90.87, "gamma": 119.04}, "sites": [["Zn", "1a", 0, 0, 0], ["In", "1a", 0.2329, 0.4644, 0.6732], ["In", "1a", 0.7437, 0.4678, 0.185], ["Cr", "1a", 0.5258, 0.0393, 0.549], ["O", "1a", 0.1799, 0.9579, 0.3493], ["O", "1a", 0.3216, 0.9576, 0.8336], ["O", "1a", 0.4456, 0.6095, 0.37], ["O", "1a", 0.6406, 0.5238, 0.8294], ["O", "1a", 0.803, 0.2002, 0.3424], ["O", "1a", 0.9044, 0.2229, 0.8379]], "relaxed_in": "r²SCAN+U (U = 1 eV on Cr)", "before_relaxation": {"source": "a calculated one from the Alexandria database", "space_group": "P1", "cell": {"a": 5.297, "b": 5.376, "c": 5.638, "alpha": 117.88, "beta": 90.7, "gamma": 118.98}, "sites": [["Zn", "1a", 0, 0, 0], ["In", "1a", 0.2345, 0.4666, 0.674], ["In", "1a", 0.747, 0.4731, 0.1904], ["Cr", "1a", 0.5304, 0.0471, 0.5571], ["O", "1a", 0.1805, 0.9606, 0.355], ["O", "1a", 0.3272, 0.9627, 0.8412], ["O", "1a", 0.4514, 0.6159, 0.3774], ["O", "1a", 0.6401, 0.5268, 0.8346], ["O", "1a", 0.8074, 0.2075, 0.3486], ["O", "1a", 0.9084, 0.2297, 0.8434]]}}, "notes_on_the_results": {"notes": ["Through its 6 O, Zn shares a face with 1 In, edges with 3 In, and corners with 3 In and 6 Cr. Through its 6 O, In1 shares a face with 1 Zn, edges with 3 Cr, and corners with 3 Zn and 6 In (In–O–In 119 to 127°). Through its 6 O, In2 shares a face with 1 Cr, edges with 3 Zn, and corners with 6 In (In–O–In 119 to 127°) and 3 Cr. Through its 6 O, Cr shares a face with 1 In, edges with 3 In, and corners with 6 Zn and 3 In.", "Occupations of the d shells' natural orbitals, out of 1 for each spin, with U = 1 eV on Cr: Cr, majority 0.98 × 2, 0.43, 0.37, 0.36 and minority 0.33, 0.30, 0.19, 0.13 × 2.", "The electrons with a U may settle in several states, and this is the lowest that a search found in this cell.", "The band gap is indirect, from a point near k = (−0.4, 0.33, 0.37) to the zone-boundary point k = (0.5, 0, −0.5). Both edges of the gap belong to the majority spin. The least direct gap within one spin lies at the zone-boundary point k = (0.5, 0, −0.5). Here k is in the reciprocal axes of the conventional cell.", "In our tests on oxides of tetravalent or pentavalent Cr, so narrow a gap in r²SCAN with a U was typically a quarter of HSE06's. So it may be several times too narrow, though the only one that we could set against measurement was too wide."]}, "run_times": {"relaxation_and_ground_state": ["The learned potential PET-OMat, first guess at the structure, which DFT may not use (10 atoms): 10 s on 4 vCPUs (Intel Xeon).", "r²SCAN+U single point, 6 runs (10 atoms): from 8 s (48 k-points, spin-polarised, light settings) to 32 s (100 k-points, spin-polarised) on 4 vCPUs (AMD EPYC), summing to 2.1 min.", "r²SCAN+U single point, 16 runs (spin-polarised): from 10 s (10 atoms, 144 k-points, light settings) to 1.9 min (40 atoms, 96 k-points) on 16 vCPUs (AMD EPYC), summing to 6.0 min.", "r²SCAN+U search for the lowest filling of the orbitals, 2 runs (10 atoms, 3×3×3 k-mesh, spin-polarised, light settings): 7 to 30 s each on 4 vCPUs (AMD EPYC).", "r²SCAN+U relaxation, 3 runs (10 atoms, spin-polarised): from 31 s (7×7×7 k-mesh, 2 steps) to 40 s (180 k-points, 9 steps) on 16 vCPUs (AMD EPYC), summing to 1.8 min.", "r²SCAN+U single point with band energies, 2 runs (10 atoms, 384 k-points, spin-polarised): 25 s (bands at 38 k-points) and 37 s (bands at 506 k-points) on 16 vCPUs (AMD EPYC).", "Together these used 2.5 vCPU-hours."]}}